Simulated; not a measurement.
{"formula": "DyNi(SO4)(OH)3", "space_group": "Pnma", "property": "band gap and magnetic moments under pressure", "method": {"name": "r²SCAN+U (U = 2.4 eV on Ni), from cells of slightly less and more volume with the shape and atoms relaxed, at 0 K", "program": "our DFT code", "known_error": "In our tests of r²SCAN on nine mostly stiff crystals without moments, the gap's dE/d ln V was on average 1.0 eV from the measured one and its dE/dP 7 meV per GPa, though a soft crystal's error per GPa can be many times that, and those tests say nothing of a magnet's slopes; none of those tests used our PAW files with 4f in the core."}, "notes": ["With 4f held in the core, the band edges are those of the other electrons, and the real crystal may have a 4f level between them.", "The remaining notes are on the crystal's structure and ground state.", "Dy is calculated as trivalent, with its 4f electrons held in the core, so their moment and levels are left out. Its PAW file is pslibrary's, regenerated with an added f projector that was set by agreement with VASP.", "In our tests on oxides of divalent Mn or Ni, the gap in r²SCAN with a U was mostly too narrow, by up to 1.8 eV.", "r²SCAN+U can choose the wrong magnetic order, or give one to a crystal that really has none."], "caution": "The crystal's structure or ground state is in some doubt; see the notes after the results.", "structure": {"cell": {"a": 6.951, "b": 7.236, "c": 10.291}, "sites": [["Dy", "4c", 0.2395, 0.25, 0.197], ["Ni", "4a", 0, 0, 0], ["H", "4c", 0.2301, 0.25, 0.9256], ["H", "8d", 0.0231, 0.0486, 0.7623], ["S", "4c", 0.1199, 0.25, 0.5544], ["O", "4c", 0.0511, 0.25, 0.4171], ["O", "4c", 0.127, 0.25, 0.9896], ["O", "4c", 0.4595, 0.25, 0.8527], ["O", "8d", 0.0466, 0.5667, 0.8079], ["O", "8d", 0.2368, 0.0816, 0.5762]], "relaxed_in": "r²SCAN+U (U = 2.4 eV on Ni)", "starting_structure": "a measured one from the Crystallography Open Database"}, "values": {"gap_slope_with_pressure_meV_per_GPa": -26.5, "gap_slope_with_log_volume_eV": 2.19, "least_direct_gap_slope_with_log_volume_eV": 2.12, "log_moment_slope_with_log_volume": 0.01, "hydrostatic_bulk_modulus_GPa": 82.5}, "ground_state": {"method": "r²SCAN+U", "program": "our DFT code", "energy_above_hull_meV_per_atom": 0, "band_gap_eV": 4.41, "magnetic_order_without_4f_moments": "antiferromagnetic"}, "notes_on_the_results": {"notes": ["With 2% less and more volume (steps of 0.02 in ln V), and the shape and atoms relaxed, in the same magnetic order, the pressure changes by +1.75 and −1.55 GPa, which is a bulk modulus of 82.5 GPa. Each 1% of volume changes a by 0.23%, b by 0.43% and c by 0.34%.", "The r²SCAN+U gap changes by −45 meV when squeezed and by +43 meV when stretched, so dE/d ln V is 2.19 eV and dE/dP is −26.5 meV per GPa.", "The least direct gap changes by −44 meV when squeezed and by +41 meV when stretched, so its dE/d ln V is 2.12 eV and its dE/dP is −25.7 meV per GPa.", "The integral of the spin density's size, which is 0.16 μB per atom, changes by −0.03% when squeezed and by +0.03% when stretched, so d ln m/d ln V is 0.01.", "The remaining notes are on the crystal's structure and ground state.", "Learned potentials relaxed some other structures of this formula and put them higher, and DFT didn't calculate them, so one may still be lower."]}, "run_times": {"this_property": ["Our DFT code, r²SCAN+U relaxation in a fixed cell, 6 runs (52 atoms, 90 k-points, spin-polarised): from 1.9 min (4 steps) to 3.5 min (5 steps) on 16 vCPUs (AMD EPYC), summing to 15 min.", "Our DFT code, r²SCAN+U single point with band energies, 3 runs (52 atoms, 90 k-points, bands at 40 k-points, spin-polarised): 40 to 72 s each on 16 vCPUs (AMD EPYC), summing to 3.0 min.", "Together these used 4.9 vCPU-hours."]}}